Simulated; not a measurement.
{"formula": "BiAlO3", "space_group": "R3c", "property": "point defect", "of": {"defect": "F on O's site"}, "method": {"name": "r²SCAN supercell at one k-point, searched from several starting structures in PBEsol, corrected for its size, and set against HSE06's band edges", "program": "VASP 6.6.1, with our DFT code for the band edges and the permittivity, and pydefect 0.10.1 for the correction", "known_error": "Twenty donors' levels were 0.15 eV from measured ones on average, but the seven deeper than 0.1 eV were 0.4 off and the worst 1.4; formation energies were 0.5 eV off for Schottky and Frenkel pairs, nearly all in halides, and a like calculation of neutral oxygen vacancies was 0.8 eV off."}, "notes": ["Charges from +1 to −1 were calculated, in a supercell of 80 atoms whose images lie 10.7 Å apart. There, at one mean-value k-point, away from Γ, VASP relaxed nine defect structures with PBEsol, and then, with r²SCAN, the best at each charge that the defect held. A relaxation stops, often at its first step in the second functional, once it is predicted to gain under 4 meV more in the first or 8 meV in the second, and that gain is counted. One that runs out of steps may have up to 50 meV left. The size correction (after Kumagai and Oba) uses a static permittivity of 30 to 56 by axis.", "Only the nearest neighbours are listed, so longer bonds may be left out. In such a compound of Bi, HSE06's gap may be too wide as well as too narrow, and the levels' depths err with it. The edges' error also passes into the formation energies of charged states, and of those with a shallow or localised carrier.", "The remaining notes are on the crystal's structure and ground state.", "The measured crystal that matches it was made under high pressure, and may be only metastable at normal pressure.", "A real form can lie above another if it is made at high pressure or temperature. DFT can also misrank two forms, as r²SCAN puts rutile above anatase, and hcp Co above bcc.", "With spin–orbit coupling a gap in r²SCAN is usually too narrow, so it needn't be nearer the real one than the gap without."], "caution": "Some of these results are doubtful; see the notes after them.", "values": {"host_band_gap_eV": 4.14, "stable_charges": [1, 0], "further_charges_may_be_stable": true, "transition_levels": [{"charges": "+1/0", "above_valence_band_eV": 4.01, "below_conduction_band_eV": 0.13}], "formation_energy_with_fermi_level_at_valence_band_top_eV": {"+1": -1.98, "0": 2.03, "-1": 6.71}, "formation_energy_with_fermi_level_in_mid_gap_eV": 0.09, "growth_for_these_energies": {"favours_the_defect": "most", "chemical_potentials_from_elements_at_0_K_eV": {"F": -3.69, "O": -2.14}, "in_equilibrium_with": ["the phases into which the crystal would decompose, in its place", "elemental Bi", "solid Bi₂Al₄O₉ from the Materials Project", "solid BiOF from the Materials Project"]}, "unpaired_electrons": {"+1": 0, "0": 1}}, "structure": {"cell": {"a": 5.373, "c": 13.358}, "sites": [["Bi", "6a", 0, 0, 0], ["Al", "6a", 0, 0, 0.2241], ["O", "18b", 0.1352, 0.3445, 0.295]], "relaxed_in": "r²SCAN", "starting_structure": "a measured one from the Crystallography Open Database"}, "ground_state": {"method": "r²SCAN", "program": "our DFT code", "energy_above_hull_meV_per_atom": 53, "magnetic_order": "none"}, "notes_on_the_results": {"notes": ["Aligned by the mean electrostatic potential, HSE06's valence-band top lies 0.67 eV below r²SCAN's, and its conduction-band bottom 0.06 eV above r²SCAN's, whose gap is 3.41 eV with the supercell's settings. These values leave out spin–orbit coupling, which narrows the ground state's gap by 0.43 eV. Unless it is said below, a deep level stays put while those edges move, so its depth changes by that edge's shift.", "At the level (+1/0) the electron is localised on a single Bi (one with 5 O neighbours), though it is at the point of spreading. Its energy is taken from the orbital that it fills, in the distorted cell with that orbital empty, since r²SCAN would spread it out, and moves with the conduction-band bottom from r²SCAN to HSE06. It isn't known whether the defect can turn negative, since no starting structure put a second electron into the first one's distortion.", "At a charge of +1, it has 2 Al at 1.90 to 2.15 Å and 1 Bi at 2.65 Å, where O had 2 Al at 1.87 to 1.98 Å and 2 Bi at 2.29 to 2.54 Å (of which 1 Bi is now 2.61 Å away). At a charge of 0 the defect has the localised electron. 57% of its orbital is on one Bi. The Bi's 5 bonds to O, of 2.28 to 2.59 Å, change by between −0.11 and +0.44 Å. The Bi moves 0.25 Å relative to those neighbours.", "At a charge of −1 it or the atoms near it can rearrange, but the best such structure that was found misses being stable by 0.54 eV where it comes nearest: it has 1 Al at 1.86 Å and 1 Bi at 2.66 Å, where O had 2 Al at 1.87 to 1.98 Å and 2 Bi at 2.29 to 2.54 Å (of which 1 Bi is now 2.73 Å away and 1 Al is now 2.42 Å away), and lies 0.7 Å off the site.", "These energies put the crystal 53 meV per atom above its competing phases of other formulas, so it is taken as level with them, which narrows the chemical potentials' range or fixes them.", "These further numbers aren't settled. The distortion that traps the electron costs 1.08 eV, so that its light would peak at 2.93 eV.", "F₂ and O₂ are taken as no richer than at 1000 K and 1 bar, and all else is at 0 K. With the Fermi level less than 1.98 eV above the valence-band top its energy is below zero, so it would form until it had pushed the Fermi level back. No growth is in equilibrium with so unstable a crystal. Its own atoms' chemical potentials are on average 0.05 eV higher than those that are used, and one element's may be several times that, which would shift the formation energies, but not the levels.", "The remaining notes are on the crystal's structure and ground state.", "Another structure of this formula, one built by analogy with a form of BiGaO₃, in space group Pcca, lies 7 meV per atom below the crystal.", "Without spin–orbit coupling, a wide gap in r²SCAN of an oxide of Bi is typically within about 10% of the measured edge of absorption."]}, "run_times": {"this_property": ["Our DFT code, r²SCAN single point (10 atoms, 108 k-points): 6 s on 4 vCPUs (AMD EPYC).", "Our DFT code, HSE06 single point with band energies (10 atoms, 4×4×4 k-mesh, bands at 1 k-point): 13 s on 16 vCPUs (AMD EPYC).", "Our DFT code, r²SCAN single point with band energies (10 atoms, 196 k-points, bands at 4 k-points): 8 s on 4 vCPUs (AMD EPYC).", "Our DFT code, r²SCAN DFPT Γ-point phonons, permittivity and Born charges with their ground state (10 atoms, 108 k-points, further k-points of its own for the field's response): 13 s on 16 vCPUs (AMD EPYC).", "pydefect, finite-size charge corrections, 15 runs: 2 to 3 s each on 4 vCPUs (AMD EPYC), summing to 38 s.", "Its runs, timed or not, include those on the perfect crystal, and any on an element, but not those behind its hull of competing phases."]}}